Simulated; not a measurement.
{"formula": "Y5Co2", "space_group": "C2/c", "property": "electric field gradients and quadrupole couplings", "method": {"name": "r²SCAN", "program": "dft", "known_error": "In our tests on 74 crystals, none a known magnet or with a U, 83 quadrupole couplings lay typically 10% from the measured ones, but small ones can be far off, and in four salts with nearly degenerate d orbitals Fe's Mössbauer splittings were mostly 1.6 to 3 times too large."}, "notes": ["The gradients are for atoms at rest. Vzz is the tensor's principal value of largest size. A coupling is the size of eQVzz/h, for the isotope's tabulated quadrupole moment Q (Stone, IAEA, INDC(NDS)-0833, 2021). A site's number counts its element's sites in the structure's order.", "The gradients are those of the magnetic state, whose order, uneven filling of the orbitals or slight distortion can give a site a gradient or an asymmetry that the structure's symmetry forbids. Where it makes a site's atoms differ, the largest is given. An NQR line leaves out the hyperfine field of that order, which would split it.", "The remaining notes are on the crystal's structure and ground state.", "r²SCAN puts the magnetic metals Cr, Fe and Co too low in energy beside many of their compounds, so one that has been made can seem unstable, most of all where that element is among its competing phases.", "r²SCAN can give a metal moments that are too large, or that the real one lacks, and can choose the wrong order."], "caution": "Some of these results are doubtful; see the notes after them.", "structure": {"cell": {"a": 15.989, "b": 6.416, "c": 6.98, "beta": 96.52}, "sites": [["Y", "4e", 0, 0.0676, 0.25], ["Y", "8f", 0.0943, 0.3907, 0.9122], ["Y", "8f", 0.2156, 0.068, 0.3157], ["Co", "8f", 0.1121, 0.2166, 0.5734]], "relaxed_in": "r²SCAN", "starting_structure": "a calculated one from the Open Quantum Materials Database"}, "values": {"sites": {"Y1": {"Vzz_1e21_V_per_m2": -2.13, "asymmetry": 0.08}, "Y2": {"Vzz_1e21_V_per_m2": -3.22, "asymmetry": 0.6}, "Y3": {"Vzz_1e21_V_per_m2": -6.7, "asymmetry": 0.27}, "Co": {"Vzz_1e21_V_per_m2": 4.16, "asymmetry": 0.99, "isotope": "59Co", "quadrupole_coupling_size_MHz": 42.3, "highest_NQR_line_MHz": 8.09}}}, "ground_state": {"method": "r²SCAN", "program": "dft", "energy_above_hull_meV_per_atom": 34, "magnetic_order": "antiferromagnetic"}, "notes_on_the_results": {"notes": ["By Löwdin's projections, Co's d orbitals hold 7.97 electrons, and dxy + dx²−y² − (dxz + dyz)/2 − dz² is −0.02, with z along the axis of Vzz. These counts move charge from anions to cations, so they compare only between sites with like neighbours, and to about 0.03 electron. A positive imbalance makes Vzz more positive, but uneven p orbitals, which aren't counted, often outweigh it.", "At Y1, Y2 and Y3, a coarser mesh of k-points may change the gradient by up to a quarter, or by 0.04 × 10²¹ V/m² where it is small.", "Where the asymmetry is near 1, Vzz's sign and axis say little."]}, "run_times": {"this_property": ["r²SCAN single point with electric field gradients, 2 runs (14 atoms, spin-polarised): 3.3 min (240 k-points) and 6.8 min (540 k-points) on 16 vCPUs (AMD EPYC).", "r²SCAN single point (14 atoms, 240 k-points, spin-polarised): 3.1 min on 16 vCPUs (AMD EPYC).", "Together these used 3.5 vCPU-hours."]}}